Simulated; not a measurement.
{"material": "amorphous SiO₂/largely crystalline HfO₂ with an oxide layer of Po, at 10.9×10¹⁴ cations/cm²", "family": "thinner and thicker dipole layers between amorphous silica and largely crystalline hafnia", "design": {"dopant": "Po", "codopant": null, "share": 50, "cations": 12}, "added_cations_1e14_per_cm2": {"Po": 10.88}, "method": "Learned potentials made this structure. NEP89 quenched the two films, and PET-MAD relaxed them, and then, with every mass set to 25 u, melted the middle of the stack at 5000 K, held it at 3200 K for 4.5 ps, cooled it to 1400 K in 9 ps and then to 100 K, and relaxed it. r²SCAN at 500 eV (PAW, Γ point, dipole correction) then relaxed it for up to 12 steps, towards 0.12 eV/Å. Atoms tagged 0 stayed where the potentials put them, and those tagged 2 moved as one body. The undoped stacks' and crystalline oxides' values were calculated beforehand in the DFT code, with the same PAW files. A threshold shift is the vacuum step of a blank, which is the same stack with a layer of HfO₂, less this stack's. The blank's layer has as many cations as this one. What HSE06 adds to the blank is taken from a blank with eight. No cell was tested for whether bonds still join the silica to the hafnia.", "check_against_measurements": "At this dose the method failed its check. With La, Al and Y, mean shifts from the blank were 0.37 V off, where predicting no shift gives 0.29, though the three came out in the measured order. From the stack with no layer, which wasn't the check's zero, they were 0.20 V off. The measured values were interpolated or scaled from other doses, and the other elements and quantities are unchecked at this one. No measured shift was compared for Po.", "limits": "There is no silicon channel, gate metal or fixed charge, and the layer was put at the interface by hand. The potentials have no explicit long-range electrostatics. PET-MAD's energies favour large dipoles more than r²SCAN's do, so it probably exaggerates differences between layers. The slab's free faces can set its gap. The melt's height is fixed by an assumed volume for each oxide, which the added thickness mostly repeats.", "note": "This is one small glass. Its step scatters from glass to glass by 0.6 to 1.2 V, depending on the layer, so only the mean of many is a prediction. A state's shares are as the DFT code divides it among the atoms, and another division would give other shares.", "zero_of_the_shifts": "The blank only adds HfO₂ to HfO₂, which should shift nothing, yet its vacuum step lies 0.41 ± 0.05 V from that of the stack with no layer, for an unknown cause. So the zero of these shifts is unsure by about that much, and those from the blank were mostly more negative than the measured ones.", "threshold_shift_of_all_cells_V": {"mean": -0.994, "standard_error": 0.062, "cells": 125, "mean_from_the_stack_with_no_layer": -0.578}, "r2SCAN": {"vacuum_step_hafnia_less_silica_eV": -1.156, "slab_gap_eV": 3.352, "highest_filled_state_shares": {"O": 0.95, "Si": 0.0, "Hf": 0.04, "Po": 0.0}, "lowest_empty_state_shares": {"O": 0.47, "Si": 0.01, "Hf": 0.04, "Po": 0.48}, "threshold_shift_V": -0.243, "largest_force_left_eV_per_angstrom": 0.129, "dopants": {"Po": {"effective_coordination_number": 4.25, "oxygen_bond_angstrom": 2.13, "share_of_its_oxygens_on_Si": 0.18, "share_of_its_oxygens_on_Hf": 0.68}}, "Si_O_Si_bridges": 44, "oxygens_on_one_Si": 8, "O_O_bonds": 0}, "structure_from_the_learned_potentials": {"cell_angstrom": [10.5, 10.5, 31.0], "elements": "O Si O O O Si Si Si Si O O Si O O Si O O Si O O O Si O O O O O Si Si Si O O O O O Si O Si O Si O O O Si Si O O O Si Si O O Si O Si O O O O O O Si O O Si O O O O O O Si Hf O O Hf O Hf O Hf O O Hf O Hf O O O O O Hf Hf Hf O O Hf O O O Hf O Hf O Hf O O O O Hf Hf Hf Hf O Hf O O O Hf O O O O O Hf O Hf O O O O Hf O O O O Hf O O O O O Hf O O O O O O Po O Po Po O O Po O O O O O O O O O Po Po Po O O O O Po Po O O Po O Po Po O", "tags": "000101101000011110101101111000110100010111000001100111101000011001010111222211211122221111112221221122221111221112222112212122111112211121222211111111111111111111111111111111111111", "positions_angstrom": [[9.705, 2.914, 5.22], [5.353, 4.503, 6.63], [2.316, 9.972, 5.744], [6.194, 3.681, 10.501], [0.91, 6.389, 7.56], [9.072, 6.052, 12.029], [5.728, 2.548, 13.732], [0.956, 6.766, 5.961], [1.424, 7.07, 11.543], [6.154, 0.969, 7.826], [7.594, 1.298, 5.658], [10.492, 2.656, 8.37], [0.578, 3.699, 7.274], [7.482, 8.774, 9.774], [4.946, 2.726, 10.911], [1.426, 7.259, 9.925], [2.159, 10.262, 10.339], [9.18, 1.547, 5.996], [3.964, 9.808, 12.354], [6.654, 5.392, 6.251], [1.109, 3.736, 11.592], [2.392, 9.922, 11.934], [1.204, 1.643, 8.748], [2.474, 6.11, 18.003], [9.927, 5.085, 17.052], [5.464, 1.963, 12.236], [9.043, 4.452, 11.827], [7.882, 5.614, 7.256], [3.874, 9.891, 6.281], [2.011, 6.292, 8.746], [0.088, 6.553, 12.238], [6.277, 6.3, 9.825], [5.508, 2.968, 6.113], [2.57, 5.937, 11.824], [10.183, 0.298, 5.647], [0.75, 9.684, 6.21], [4.953, 0.424, 5.578], [7.612, 7.221, 9.526], [9.308, 1.839, 7.595], [2.411, 4.507, 11.05], [10.106, 10.464, 10.178], [3.71, 3.651, 11.336], [0.666, 5.363, 5.138], [6.073, 1.426, 6.26], [3.725, 6.947, 6.443], [9.153, 5.271, 6.412], [5.13, 4.514, 8.251], [2.24, 4.847, 9.452], [10.07, 3.368, 11.269], [10.303, 4.247, 5.953], [4.221, 5.457, 5.986], [9.892, 3.347, 9.667], [0.952, 0.085, 9.253], [1.575, 2.614, 14.691], [6.31, 4.748, 9.33], [3.804, 10.355, 7.845], [9.729, 1.933, 11.904], [2.442, 7.147, 5.507], [4.506, 8.368, 6.206], [0.769, 9.697, 7.843], [0.193, 8.203, 5.744], [6.686, 9.703, 10.826], [5.363, 10.056, 9.975], [7.91, 7.113, 7.907], [4.909, 0.551, 8.795], [1.778, 8.46, 12.221], [7.689, 4.542, 8.478], [4.443, 1.857, 9.642], [3.37, 6.848, 8.04], [8.132, 10.437, 16.058], [8.701, 6.682, 10.579], [9.238, 0.426, 11.501], [0.953, 6.536, 25.424], [0.944, 2.534, 23.856], [0.952, 5.059, 24.04], [4.451, 1.282, 25.436], [0.385, 2.05, 19.587], [0.832, 4.287, 15.75], [2.702, 5.386, 25.856], [4.094, 4.833, 17.875], [5.13, 5.902, 16.329], [8.224, 1.341, 18.155], [6.2, 3.945, 24.33], [6.203, 0.134, 25.862], [0.949, 1.279, 25.436], [7.949, 10.313, 24.042], [1.384, 6.114, 15.155], [2.475, 3.677, 22.092], [4.222, 3.965, 19.644], [2.216, 9.776, 19.423], [4.308, 3.105, 21.365], [4.332, 0.115, 19.165], [7.951, 6.535, 25.426], [4.447, 7.783, 23.848], [0.951, 10.314, 24.034], [6.71, 1.556, 16.681], [2.699, 2.576, 25.81], [7.946, 2.536, 23.85], [7.909, 3.204, 16.511], [0.708, 2.452, 21.629], [6.203, 7.825, 25.804], [7.95, 1.284, 25.434], [4.452, 10.31, 24.047], [2.701, 3.944, 24.334], [8.367, 7.98, 16.766], [5.98, 0.037, 17.94], [1.887, 0.92, 21.555], [9.736, 4.067, 14.527], [6.2, 9.197, 24.332], [9.7, 9.2, 24.32], [1.177, 0.757, 18.119], [8.308, 9.77, 18.217], [10.233, 9.862, 18.273], [4.451, 6.53, 25.431], [2.694, 7.828, 25.801], [9.693, 2.58, 25.812], [7.946, 7.785, 23.841], [1.231, 9.586, 21.336], [4.803, 1.319, 20.654], [9.702, 5.39, 25.854], [4.45, 5.059, 24.041], [4.899, 6.531, 18.798], [9.701, 7.831, 25.791], [4.721, 7.748, 21.762], [4.447, 2.532, 23.851], [2.699, 9.196, 24.326], [8.116, 5.382, 19.12], [9.603, 1.336, 22.038], [1.042, 7.692, 20.251], [3.354, 6.537, 20.986], [2.98, 7.58, 19.269], [9.702, 0.136, 25.852], [6.201, 5.384, 25.854], [9.82, 9.141, 22.143], [6.275, 9.137, 22.251], [8.031, 8.396, 21.445], [2.696, 0.134, 25.855], [7.874, 2.873, 20.329], [7.95, 5.063, 24.039], [0.953, 7.785, 23.837], [6.198, 2.576, 25.805], [9.699, 3.947, 24.335], [5.997, 3.851, 22.17], [4.574, 8.808, 20.075], [2.722, 3.848, 16.619], [8.203, 8.068, 19.408], [2.817, 8.911, 22.238], [6.05, 1.353, 14.788], [7.637, 1.342, 21.646], [0.296, 5.121, 19.754], [7.953, 4.796, 15.034], [9.709, 6.578, 18.558], [9.272, 6.643, 21.482], [3.146, 8.492, 14.637], [4.78, 8.133, 13.279], [1.738, 0.505, 12.951], [9.434, 10.09, 12.866], [1.584, 0.188, 16.104], [5.94, 8.471, 14.924], [8.193, 6.387, 13.353], [7.928, 10.246, 20.336], [6.551, 6.751, 21.432], [6.439, 8.911, 12.221], [9.964, 4.144, 22.164], [9.3, 3.09, 18.358], [0.412, 0.786, 14.48], [7.772, 5.012, 21.229], [0.051, 8.925, 14.91], [0.251, 2.417, 17.015], [3.121, 1.289, 18.059], [6.967, 3.614, 13.706], [8.37, 8.804, 14.818], [3.506, 2.138, 15.8], [7.669, 0.467, 11.07], [4.364, 3.266, 14.266], [1.72, 7.981, 15.903], [5.153, 2.872, 17.024], [5.572, 7.672, 17.189], [0.783, 5.978, 21.564], [3.74, 8.598, 17.497]]}, "structure_after_r2SCAN": {"cell_angstrom": [10.5, 10.5, 31.0], "elements": "O Si O O O Si Si Si Si O O Si O O Si O O Si O O O Si O O O O O Si Si Si O O O O O Si O Si O Si O O O Si Si O O O Si Si O O Si O Si O O O O O O Si O O Si O O O O O O Si Hf O O Hf O Hf O Hf O O Hf O Hf O O O O O Hf Hf Hf O O Hf O O O Hf O Hf O Hf O O O O Hf Hf Hf Hf O Hf O O O Hf O O O O O Hf O Hf O O O O Hf O O O O Hf O O O O O Hf O O O O O O Po O Po Po O O Po O O O O O O O O O Po Po Po O O O O Po Po O O Po O Po Po O", "tags": "000101101000011110101101111000110100010111000001100111101000011001010111222211211122221111112221221122221111221112222112212122111112211121222211111111111111111111111111111111111111", "positions_angstrom": [[9.705, 2.914, 5.22], [5.353, 4.503, 6.63], [2.316, 9.972, 5.744], [6.153, 3.73, 10.506], [0.91, 6.389, 7.56], [9.084, 6.118, 11.969], [5.806, 2.523, 13.567], [0.956, 6.766, 5.961], [1.452, 7.084, 11.521], [6.154, 0.969, 7.826], [7.594, 1.298, 5.658], [10.492, 2.656, 8.37], [0.578, 3.699, 7.274], [7.44, 8.833, 9.683], [4.915, 2.738, 10.839], [1.435, 7.271, 9.911], [2.204, 10.222, 10.256], [9.18, 1.547, 5.996], [3.952, 9.882, 12.392], [6.654, 5.392, 6.251], [1.078, 3.782, 11.605], [2.406, 9.949, 11.86], [1.204, 1.643, 8.748], [2.587, 6.109, 17.624], [10.026, 5.005, 16.859], [5.47, 1.91, 12.104], [9.013, 4.525, 11.739], [7.882, 5.614, 7.256], [3.874, 9.891, 6.281], [2.011, 6.292, 8.746], [0.102, 6.59, 12.202], [6.292, 6.324, 9.829], [5.508, 2.968, 6.113], [2.594, 5.946, 11.809], [10.183, 0.298, 5.647], [0.75, 9.684, 6.21], [4.953, 0.424, 5.578], [7.599, 7.274, 9.499], [9.308, 1.839, 7.595], [2.395, 4.512, 11.046], [10.132, 10.498, 10.158], [3.671, 3.623, 11.321], [0.666, 5.363, 5.138], [6.073, 1.426, 6.26], [3.725, 6.947, 6.443], [9.153, 5.271, 6.412], [5.13, 4.514, 8.251], [2.219, 4.847, 9.452], [10.048, 3.417, 11.25], [10.303, 4.247, 5.953], [4.221, 5.457, 5.986], [9.892, 3.362, 9.653], [0.973, 0.085, 9.224], [1.66, 2.65, 14.409], [6.31, 4.772, 9.321], [3.804, 10.355, 7.845], [9.696, 1.983, 11.893], [2.442, 7.147, 5.507], [4.506, 8.368, 6.206], [0.769, 9.697, 7.843], [0.193, 8.203, 5.744], [6.696, 9.758, 10.772], [5.32, 10.083, 10.003], [7.91, 7.113, 7.907], [4.909, 0.551, 8.795], [1.844, 8.47, 12.183], [7.689, 4.542, 8.478], [4.415, 1.89, 9.566], [3.37, 6.848, 8.04], [8.275, 10.438, 15.739], [8.715, 6.808, 10.556], [9.224, 0.48, 11.428], [1.077, 6.379, 25.029], [1.068, 2.377, 23.461], [1.076, 4.902, 23.645], [4.575, 1.125, 25.042], [0.516, 1.905, 19.233], [0.917, 4.258, 15.567], [2.826, 5.229, 25.461], [4.216, 4.768, 17.616], [5.387, 5.748, 16.14], [8.358, 1.209, 17.902], [6.324, 3.788, 23.935], [6.327, -0.023, 25.468], [1.073, 1.122, 25.041], [8.073, 10.156, 23.647], [1.401, 6.041, 14.878], [2.589, 3.638, 21.712], [4.331, 3.838, 19.356], [2.291, 9.726, 19.112], [4.426, 2.889, 21.035], [4.437, -0.032, 18.792], [8.075, 6.378, 25.032], [4.571, 7.626, 23.454], [1.075, 10.157, 23.64], [6.835, 1.438, 16.436], [2.823, 2.419, 25.416], [8.07, 2.379, 23.456], [7.97, 3.13, 16.324], [0.872, 2.41, 21.253], [6.327, 7.668, 25.409], [8.074, 1.127, 25.04], [4.576, 10.153, 23.653], [2.825, 3.787, 23.94], [8.333, 7.936, 16.43], [6.128, -0.118, 17.627], [2.124, 0.917, 21.207], [9.798, 3.949, 14.343], [6.324, 9.04, 23.937], [9.824, 9.043, 23.926], [1.264, 0.614, 17.776], [8.43, 9.621, 17.874], [10.365, 9.652, 17.901], [4.575, 6.373, 25.036], [2.818, 7.671, 25.407], [9.817, 2.423, 25.418], [8.07, 7.628, 23.447], [1.318, 9.604, 21.036], [5.005, 1.174, 20.245], [9.826, 5.234, 25.459], [4.574, 4.902, 23.646], [4.936, 6.466, 18.582], [9.825, 7.674, 25.397], [4.882, 7.55, 21.382], [4.571, 2.375, 23.456], [2.823, 9.039, 23.932], [8.226, 5.088, 18.868], [9.865, 1.092, 21.629], [1.144, 7.651, 19.938], [3.305, 6.418, 20.701], [3.045, 7.554, 18.913], [9.826, -0.021, 25.457], [6.325, 5.227, 25.46], [9.906, 8.95, 21.783], [6.381, 8.978, 21.862], [8.13, 8.2, 21.075], [2.82, -0.023, 25.46], [8.1, 2.72, 20.067], [8.074, 4.906, 23.644], [1.077, 7.628, 23.443], [6.322, 2.42, 25.411], [9.823, 3.79, 23.94], [6.132, 3.652, 21.776], [4.643, 8.712, 19.799], [2.802, 3.774, 16.417], [8.168, 7.886, 19.013], [2.872, 8.823, 21.856], [6.07, 1.28, 14.585], [7.887, 1.133, 21.317], [0.637, 4.969, 19.483], [8.044, 4.702, 14.888], [9.769, 6.409, 18.515], [9.429, 6.484, 20.826], [3.206, 8.248, 14.548], [4.767, 8.142, 13.122], [1.645, 0.557, 12.744], [9.372, 10.135, 12.781], [1.575, 0.112, 15.75], [5.911, 8.429, 14.767], [8.217, 6.432, 13.302], [8.106, 10.063, 20.003], [6.644, 6.552, 21.116], [6.482, 8.951, 12.157], [10.006, 3.959, 21.823], [9.414, 2.959, 18.088], [0.426, 0.998, 14.304], [7.948, 4.764, 20.977], [0.014, 8.676, 14.594], [0.328, 2.279, 16.668], [3.211, 1.145, 17.679], [7.081, 3.538, 13.55], [8.414, 8.776, 14.485], [3.626, 2.103, 15.57], [7.672, 0.536, 10.957], [4.493, 3.303, 14.122], [1.616, 7.885, 15.636], [5.25, 2.753, 16.799], [5.705, 7.597, 16.945], [1.14, 5.96, 21.218], [3.904, 8.626, 17.287]]}, "run_times": ["melt and quench of 2 cells with the learned potential PET-MAD, 64 runs (180 atoms): 2,282 to 5,614 s each on 4 vCPUs (AMD EPYC, Intel Xeon).", "r²SCAN relaxation, 125 runs (180 atoms): 620 to 2,383 s each on 16 vCPUs (AMD EPYC, Intel Xeon).", "HSE06 single point, 4 runs (180 atoms): 995 to 1,113 s each on 16 vCPUs (AMD EPYC)."]}